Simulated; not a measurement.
{"formula": "La6PTe5", "space_group": "C2/m", "property": "plasma frequency and Fermi velocity", "method": {"name": "r²SCAN+rVV10", "program": "The DFT code and BoltzTraP2 26.3.1", "known_error": "In our tests on 28 metals, its plasma frequencies missed the measured ones by 13% in the median and were mostly too high, most of all in the magnets Fe and FeSn, at 1.7 and 2.6 times the measured."}, "notes": ["BoltzTraP2 interpolated the bands from 1233 irreducible k-points. The sums over the Fermi surface are at 300 K, without spin–orbit coupling. The plasma frequency is Drude's, unscreened. All electrons are taken to have one mean free path λ, which isn't calculated. Correlations that make electrons heavier are left out."], "structure": {"cell": {"a": 7.844, "b": 13.559, "c": 7.827, "beta": 109.39}, "sites": [["La", "4i", 0.2278, 0, 0.7632], ["La", "8j", 0.2302, 0.154, 0.2307], ["P", "2a", 0, 0, 0], ["Te", "2d", 0, 0.5, 0.5], ["Te", "4g", 0, 0.335, 0], ["Te", "4h", 0, 0.1749, 0.5]], "relaxed_in": "r²SCAN+rVV10", "starting_structure": "a calculated one from the Alexandria database"}, "values": {"plasma_frequency_eV": 2.94, "rms_fermi_velocity_1e5_m_per_s": 4.47, "resistivity_times_mean_free_path_1e-16_ohm_m2": 26.5, "lowest_plasma_frequency_eV": 2.63, "highest_plasma_frequency_eV": 3.15, "resistivity_times_mean_free_path_along_best_axis_1e-16_ohm_m2": 23.6, "resistivity_times_mean_free_path_along_worst_axis_1e-16_ohm_m2": 31.8}, "ground_state": {"method": "r²SCAN+rVV10", "program": "dft", "energy_above_hull_meV_per_atom": 0, "magnetic_order": "none"}, "notes_on_the_results": {"notes": ["The plasma frequency is 3.15 eV at 7° from the normal to the bc plane, 3.00 along b and 2.63 at 7° from c, with a root mean square of 2.94. On their own k-mesh, these sums have 0.54 states per eV and atom at the Fermi level.", "The resistivity times λ is 23.6 × 10⁻¹⁶ Ω m² at 4° from the normal to the bc plane, 25.5 along b and 31.8 at 4° from c, with a harmonic mean of 26.5."]}, "run_times": {"this_property": ["r²SCAN+rVV10 single point with band energies, 7 runs (12 atoms, 5×5×5 k-mesh): from 19 s (bands at 64 k-points) to 69 s (bands at 1,233 k-points) on 16 vCPUs (AMD EPYC), summing to 4.5 min.", "BoltzTraP2, band interpolation and Boltzmann transport, 4 runs (12 atoms, 6 bands): from 3 s (165 irreducible k-points) to 8 s (1,233 irreducible k-points) on 4 vCPUs (AMD EPYC), summing to 19 s.", "Together these used 74 vCPU-minutes."]}}